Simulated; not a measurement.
{"formula": "MoF5", "space_group": "C2/c", "property": "Bader charges", "method": {"name": "r²SCAN+U+rVV10 (U = 2.7 eV on Mo), with Bader's analysis of the density", "program": "our DFT code", "known_error": "In our tests on over 100 crystals, our DFT code's and VASP's mean charges of an element differed by 0.01 e in the median, and by about 0.3 e at most, in perchlorates, where our DFT code's match a calculation with all the electrons."}, "notes": ["Sites are numbered by element in the order of the structure's list, and are given only where an element's atoms differ by 0.05 e or more.", "A Bader charge is not an oxidation state: in a salt it's usually smaller, and in an alloy it also counts how the atoms share the space.", "Our own script averages the atoms' charges, and gives any maximum of the density on a bond between two like atoms of a non-metal or metalloid to those atoms.", "The remaining notes are on the crystal's structure and ground state.", "r²SCAN+U+rVV10 can choose the wrong magnetic order, or give one to a crystal that really has none.", "A U can give moments to a compound with one d electron that really has none, as it does the metal SrVO₃, and VO₂, whose ions really pair."], "caution": "The crystal's structure or ground state is in some doubt; see the notes after the results.", "structure": {"cell": {"a": 5.181, "b": 9.119, "c": 7.228, "beta": 107.35}, "sites": [["Mo", "4c", 0.25, 0.25, 0], ["F", "4e", 0, 0.6724, 0.25], ["F", "8f", 0.0366, 0.1537, 0.4509], ["F", "8f", 0.1742, 0.4056, 0.1377]], "relaxed_in": "r²SCAN+U+rVV10 (U = 2.7 eV on Mo)", "starting_structure": "a calculated one from the Materials Project"}, "values": {"mean_charges_e": {"Mo": 2.99, "F": -0.6}, "charges_of_unlike_sites_e": {"F1": -0.66, "F2": -0.58, "F3": -0.58}, "mean_basin_volumes_Å3": {"Mo": 9.1, "F": 14.5}}, "ground_state": {"method": "r²SCAN+U+rVV10", "program": "our DFT code", "energy_above_hull_meV_per_atom": 61, "magnetic_order": "ferromagnetic", "kind_of_order_is_decided_in_this_method": false}, "notes_on_the_results": {"notes": ["The remaining notes are on the crystal's structure and ground state.", "The crystal's relaxation began in space group P2_1/c with 24 atoms in the primitive cell, and ended within 0.03 Å of the higher symmetry of space group C2/c.", "The crystal lies 61 meV per atom above another structure of this formula, one from the Materials Project in space group C2/m.", "The magnetic order is undecided, since the lowest states are too close to rank with confidence.", "The gap in r²SCAN+U+rVV10 may be too narrow, but a U on Mo or W can also open a gap in a crystal that is really a metal."]}, "run_times": {"this_property": ["Our DFT code, r²SCAN+U+rVV10 single point with Bader charges (24 atoms, 120 k-points, spin-polarised): 31 s on 16 vCPUs (AMD EPYC)."]}}